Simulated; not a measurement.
{"formula": "CaCuCrS3", "space_group": "P2_1/m", "property": "altermagnetism and spin splitting", "method": {"name": "r²SCAN", "program": "dft", "known_error": "Its classing of a given order agreed with a second analysis for all 137 antiferromagnets in our tests, so it is as sure as the calculated order and structure."}, "notes": ["These values belong to the calculated collinear order, which may well not be the real one, and another order would have others.", "The remaining notes are on the crystal's structure and ground state.", "r²SCAN can choose the wrong magnetic order, or give one to a crystal that really has none."], "caution": "The crystal's structure or ground state is in some doubt; see the notes after the results.", "values": {"is_altermagnet": false, "largest_spin_moment_within_a_sphere_μB": 2.76}, "structure": {"cell": {"a": 7.368, "b": 3.668, "c": 8.228, "beta": 104.81}, "sites": [["Ca", "2e", 0.2023, 0.25, 0.2525], ["Cu", "2e", 0.0857, 0.25, 0.5904], ["Cr", "2e", 0.669, 0.25, 0.1559], ["S", "2e", 0.1151, 0.25, 0.8716], ["S", "2e", 0.554, 0.25, 0.8546], ["S", "2e", 0.7478, 0.25, 0.4676]], "relaxed_in": "r²SCAN", "starting_structure": "a calculated one from the Open Quantum Materials Database"}, "ground_state": {"method": "r²SCAN", "program": "dft", "energy_above_hull_meV_per_atom": 61, "magnetic_order": "antiferromagnetic"}, "notes_on_the_results": {"notes": ["In the calculated order, spins are parallel out to 6.31 Å, and opposed in all of the Cr–Cr pairs at 6.34 Å and in all at 6.72 Å. The real crystal's pattern can be another.", "It isn't an altermagnet, since a translation takes one spin's atoms to the other's, which makes the two spins' bands the same at every k-point. None of the orders that were searched is one.", "The remaining notes are on the crystal's structure and ground state.", "Without a U, the gap in r²SCAN of a compound with moments on an open d shell can be several times too narrow."]}}